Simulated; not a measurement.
{"formula": "Sr3CaHf4O12", "space_group": "Pm", "property": "self-trapping of a carrier as a small polaron", "of": {"carrier": "electron"}, "method": {"name": "r²SCAN supercell at one k-point, searched from several distortions in PBEsol, with the carrier's self-interaction avoided by taking its energy from an orbital of the distorted, neutral cell and its forces from a run with a twentieth of it", "program": "VASP 6.6.1, with our DFT code for the permittivities", "known_error": "In 34 cases in oxides and halides, of which only three were free holes, it agreed with measurement on whether a carrier traps itself."}, "notes": ["A starting distortion around a single atom was calculated for Hf, and for no other element.", "Only a few of the crystal's bonds and sites were distorted, so a trap elsewhere isn't ruled out.", "The values leave out spin–orbit coupling.", "The remaining notes are on the crystal's structure and ground state.", "The gap in r²SCAN is typically 20 to 30% too narrow, by our tests."], "structure": {"cell": {"a": 5.718, "b": 8.121, "c": 5.782, "beta": 90.16}, "sites": [["Sr", "1a", 0, 0, 0], ["Sr", "1a", 0.4846, 0, 0.507], ["Sr", "1b", 0.4981, 0.5, 0.4436], ["Ca", "1b", 0.9856, 0.5, 0.9306], ["Hf", "2c", 0.4928, 0.2525, 0.9738], ["Hf", "2c", 0.9938, 0.2519, 0.4712], ["O", "1a", 0.5635, 0, 0.9655], ["O", "1a", 0.9202, 0, 0.4485], ["O", "1b", 0.0655, 0.5, 0.5124], ["O", "1b", 0.3994, 0.5, 0.9856], ["O", "2c", 0.2092, 0.2093, 0.757], ["O", "2c", 0.2846, 0.2158, 0.2631], ["O", "2c", 0.7085, 0.2872, 0.6882], ["O", "2c", 0.7877, 0.3009, 0.1794]], "relaxed_in": "r²SCAN", "starting_structure": "a calculated one from the Materials Project"}, "values": {"trapping_energy_eV": 0.0}, "ground_state": {"method": "r²SCAN", "program": "our DFT code", "energy_above_hull_meV_per_atom": 8, "magnetic_order": "none"}, "notes_on_the_results": {"notes": ["The supercell has 80 atoms, and its images lie 11.4 Å apart. In that cell, at one mean-value k-point, away from Γ, VASP relaxed three starting distortions with PBEsol, in which none bound the electron, and then the likeliest of them with r²SCAN. In r²SCAN, at that k-point, the undistorted cell's lowest empty orbital is 87% on Hf, counting only what lies within spheres about the atoms, which would miss much of it if it is s-like.", "No self-trapped electron was found. From the likeliest starting structure it spread too far to count as localised in both functionals, even when the forces that it exerts on the atoms were artificially increased. So the trapping energy is given as 0. A large polaron, wider than the cell, isn't ruled out."]}, "run_times": {"this_property": ["Our DFT code, r²SCAN single point (20 atoms, 36 k-points): 29 s on 4 vCPUs (Intel Xeon).", "Our DFT code, r²SCAN DFPT Γ-point phonons, permittivity and Born charges with their ground state (20 atoms, 36 k-points, further k-points of its own for the field's response): 1.8 min on 16 vCPUs (Intel Xeon).", "pydefect, finite-size charge corrections, 3 runs: 2 s each on 4 vCPUs (AMD EPYC), summing to 6 s."]}}